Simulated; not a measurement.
{"formula": "Mg14ZrCu", "space_group": "Amm2", "property": "plasma frequency and Fermi velocity", "method": {"name": "r²SCAN", "program": "The DFT code and BoltzTraP2 26.3.1", "known_error": "In our tests on 28 metals, its plasma frequencies missed the measured ones by 13% in the median and were mostly too high, most of all in the magnets Fe and FeSn, at 1.7 and 2.6 times the measured."}, "notes": ["BoltzTraP2 interpolated the bands from 1918 irreducible k-points. The sums over the Fermi surface are at 300 K, without spin–orbit coupling. The plasma frequency is Drude's, unscreened. All electrons are taken to have one mean free path λ, which isn't calculated. Correlations that make electrons heavier are left out."], "structure": {"cell": {"a": 10.016, "b": 6.168, "c": 11.156}, "sites": [["Mg", "2a", 0, 0, 0], ["Mg", "2a", 0, 0, 0.4978], ["Mg", "4c", 0.2468, 0, 0.662], ["Mg", "4c", 0.2797, 0, 0.1486], ["Mg", "4d", 0, 0.2448, 0.2487], ["Mg", "4e", 0.5, 0.2385, 0.7642], ["Mg", "8f", 0.2574, 0.249, 0.4136], ["Zr", "2b", 0.5, 0, 0.5124], ["Cu", "2b", 0.5, 0, 0.984]], "relaxed_in": "r²SCAN", "starting_structure": "a calculated one from the Alexandria database"}, "values": {"plasma_frequency_eV": 3.63, "rms_fermi_velocity_1e5_m_per_s": 5.23, "resistivity_times_mean_free_path_1e-16_ohm_m2": 21.6, "lowest_plasma_frequency_eV": 2.85, "highest_plasma_frequency_eV": 4.04, "resistivity_times_mean_free_path_along_best_axis_1e-16_ohm_m2": 18.4, "resistivity_times_mean_free_path_along_worst_axis_1e-16_ohm_m2": 30.6}, "ground_state": {"method": "r²SCAN", "program": "dft", "energy_above_hull_meV_per_atom": 63, "magnetic_order": "none"}, "notes_on_the_results": {"notes": ["The plasma frequency is 4.04 eV along c, 3.87 along b and 2.85 along a, with a root mean square of 3.63. On their own k-mesh, these sums have 0.40 states per eV and atom at the Fermi level.", "The resistivity times λ is 18.4 × 10⁻¹⁶ Ω m² along c, 19.3 along b and 30.6 along a, with a harmonic mean of 21.6."]}, "run_times": {"this_property": ["r²SCAN single point with band energies, 10 runs (16 atoms, 128 k-points): from 17 s (bands at 52 k-points) to 3.0 min (bands at 959 k-points) on 16 vCPUs, summing to 13 min.", "BoltzTraP2, band interpolation and Boltzmann transport, 5 runs (16 atoms, 10 bands): from 4 s (276 irreducible k-points) to 23 s (1,918 irreducible k-points) on 4 vCPUs (AMD EPYC), summing to 49 s.", "Together these used 3.5 vCPU-hours."]}}